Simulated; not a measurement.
{"formula": "Hf2Zn2Ga", "space_group": "Cmmm", "property": "electric field gradients and quadrupole couplings", "method": {"name": "r²SCAN", "program": "dft", "known_error": "In our tests on 74 crystals, 83 quadrupole couplings of various elements lay typically 10% from the measured ones, and within 25% four times in five, though small ones can be far off."}, "notes": ["The gradients are for atoms at rest. Vzz is the tensor's principal value of largest size. A coupling is the size of eQVzz/h, for the isotope's tabulated quadrupole moment Q (Stone, IAEA, INDC(NDS)-0833, 2021).", "Spin–orbit coupling is left out, which can move the gradients at and beside Hf. In our tests it moved some heavy elements' by next to nothing, and Bi's in Bi₂Se₃ by over half."], "caution": "Some of these results are doubtful; see the notes after them.", "structure": {"cell": {"a": 4.191, "b": 13.109, "c": 3.099}, "sites": [["Hf", "4i", 0, 0.1165, 0], ["Zn", "4j", 0, 0.2999, 0.5], ["Ga", "2c", 0.5, 0, 0.5]], "relaxed_in": "r²SCAN", "starting_structure": "a calculated one from the Alexandria database"}, "values": {"sites": {"Hf": {"Vzz_1e21_V_per_m2": -18.7, "asymmetry": 0.31, "isotope": "177Hf", "quadrupole_coupling_size_MHz": 1523, "highest_NQR_line_MHz": 323}, "Zn": {"Vzz_1e21_V_per_m2": 3.26, "asymmetry": 0.99, "isotope": "67Zn", "quadrupole_coupling_size_MHz": 9.61, "highest_NQR_line_MHz": 2.55}, "Ga": {"Vzz_1e21_V_per_m2": -6.06, "asymmetry": 0.99, "isotope": "69Ga", "quadrupole_coupling_size_MHz": 25.0, "highest_NQR_line_MHz": 14.4}}}, "ground_state": {"method": "r²SCAN", "program": "dft", "energy_above_hull_meV_per_atom": 71, "magnetic_order": "none"}, "notes_on_the_results": {"notes": ["By Löwdin's projections, Ga's p orbital along the axis of Vzz holds 1.01 electrons, and the two across it 0.88 each on average. These counts move charge from anions to cations, so they compare only between sites with like neighbours, and to about 0.03 electron. In our tests an imbalance of under 0.2 electron followed the gradient poorly.", "At Hf and Zn, a coarser mesh of k-points may change the gradient by up to a quarter, or by 0.04 × 10²¹ V/m² where it is small.", "Where the asymmetry is near 1, Vzz's sign and axis say little."]}, "run_times": {"this_property": ["r²SCAN single point with electric field gradients (5 atoms, 4,800 k-points): 34 s on 16 vCPUs (Intel Xeon).", "r²SCAN single point with electric field gradients (5 atoms, 2,100 k-points): 39 s on 4 vCPUs (AMD EPYC).", "r²SCAN single point (5 atoms, 1,080 k-points): 27 s on 4 vCPUs (AMD EPYC).", "Together these used 13 vCPU-minutes."]}}